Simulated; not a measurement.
{"material": "amorphous Y₂O₃", "defect": "Sn in place of Y", "method": "These results are calculated by density functional theory, in the hybrid HSE06 unless a key names another functional. The film is modelled by 6 periodic cells, with no surface, which were chosen from 12 for a low energy and a wide gap. First the learned potential PET-MAD-S 1.6 quenched them from the melt at about 600 K/ps, with springs to keep hot anions from pairing. r²SCAN then aged each by keeping whichever of over 100 local disturbances lowered it, and r²SCAN+rVV10 relaxed it to zero stress. Plain r²SCAN then relaxed its atoms once more. Each site is a random Y atom of a cell. The film only relaxes about the defect, and isn't melted or annealed with it, so an impurity that was there during growth may be bonded otherwise. Our plane-wave PAW DFT code relaxed each charge at fixed volume and spin, first in r²SCAN (500 eV) from distorted starts and from the neighbouring charges' structures, and then in HSE06 (450 eV) from the best of those, at the k-point (¼, ¼, ¼), with Γ too for the band edges. Spin–orbit coupling and zero-point motion are left out. Charged cells have Kumagai and Oba's correction, and vertical levels that of Gake et al., both in our own code, with the film's dielectric constants from perturbation theory in r²SCAN, at Γ in one to three of its cells.", "known_error": "In our tests, mostly on vacancies, H and main-group guests in oxides and nitrides, a site's thermodynamic level in HSE06 moved by 0.05 eV in VASP at the same structures (root mean square), by 0.2 in a cell four times as large, and by 0.2 with 60% more starts, which moved a mean of six sites by 0.1. Most hardly moved, and a few by 1 eV or more. Those starts moved HSE06's vertical levels by 0.4 eV, and formation energies in both HSE06 and r²SCAN by 0.2, apart from two sites in Si₃N₄. Where we compared them, HSE06's gaps of such cells lay from about 1.5 eV under measured ones (SiO₂ and AlN) to about 1 over (Nb₂O₅), so whether a level near an edge is in a real film's gap isn't settled.", "check_against_measurements": "In HSE06, eleven vertical levels in amorphous oxides were 0.9 eV from measured absorption, photoemission and detrapping energies (root mean square), which misses our bar of 0.6, though an absorption also has the attraction that these leave out. The error in a change was 1.2 eV, against 2.1 for predicting none. HSE06's thermodynamic levels in two silicate glasses failed against redox potentials in melts: under 80% of pairs were in order, and changes were worse than predicting none. A melt compensates each charge and these cells don't, and the errors follow the defect's charge, by about 1 eV for each unit.", "definitions": "A level is the Fermi level at which two relaxed charges are equal in energy, whatever barrier lies between them. A vertical level keeps the atoms of its first charge, and has no attraction between electron and hole. Each method's edges are its own highest filled and lowest empty levels of the same cell with nothing added. They can be tail states, and they and the film's own traps can lie on the miscoordinated atoms that a fast quench leaves. U is the level at which a charge gains an electron less that at which it loses one. It is given only at sites where every carrier is on or beside the defect, and the spin on the Sn changes in both steps with no bond between anions made or broken, so its mean needn't be the difference of the mean levels. A carrier counts as spread if under about half of it lies in a sphere of 15 atoms' volume. So small a cell can't hold a shallow, hydrogen-like state. A state with no unpaired electron is spin-restricted. Each method has its own state of each charge, which is the lowest that it found, except that one with a spread carrier has to be 0.7 eV lower to count, and one with a carrier trapped elsewhere 0.5 eV. Charges that weren't tried can be lower, as the film itself can trap further carriers. A bond is any contact within 0.45 Å of the covalent radii's sum that no third atom bridges at over 80°. Formation energies have the Fermi level at the method's own valence edge, and exchange atoms with grey Sn and hcp Y. They leave out what the glass itself gained, where undoing the defect shows a gain. If the Sn held all the change, its formal valence would be the charge plus 3. An atom's spin or share is that in its Voronoi cell.", "charges_tried": ["+1", "0", "−1"], "site": "1 of 6", "caution": "Some of these results are doubtful; see the notes after them.", "place_angstrom": [2.62, 1.95, 1.62], "bonds_of_the_Y_that_was_there_in_r2scan": "O at 2.15, O at 2.29, O at 2.29, O at 2.32, O at 2.35, O at 2.57, O at 2.64 Å", "the_host_cells_atoms_by_number_of_bonds_in_r2scan": {"O": {"3": 5, "4": 50, "5": 8}, "Y": {"5": 7, "6": 25, "7": 10}}, "structure_before_relaxing_made_from_the_r2scan_host": {"lattice_angstrom": [[11.447, -0.63, -0.244], [-0.638, 11.466, -0.022], [-0.244, -0.023, 11.673]], "positions_angstrom": {"O1": [-1.3, 8.05, 9.41], "O2": [4.0, 6.81, 1.07], "O3": [8.8, 2.86, 5.85], "O4": [5.78, 7.63, 10.73], "O5": [1.81, 8.59, 10.9], "O6": [0.43, 0.44, 5.36], "O7": [6.65, 5.48, 5.06], "O8": [5.07, 10.52, 9.45], "O9": [8.83, 3.55, 8.6], "O10": [-0.7, 9.16, 1.56], "O11": [3.19, 5.46, 10.07], "O12": [2.24, 10.98, 5.9], "O13": [8.28, -0.29, 6.14], "O14": [6.26, 0.09, 3.66], "O15": [3.52, 0.38, 0.17], "O16": [0.03, 3.44, 5.48], "O17": [-0.06, -0.43, 8.0], "O18": [3.64, 8.21, 5.31], "O19": [1.57, 3.21, 3.0], "O20": [1.84, 8.87, 2.62], "O21": [0.8, 0.23, 2.47], "O22": [4.72, 2.77, 2.0], "O23": [3.01, 5.08, 6.77], "O24": [7.94, 8.95, 0.89], "O25": [8.37, 0.71, 9.54], "O26": [5.53, 4.9, 7.53], "O27": [2.99, 2.26, 8.83], "O28": [9.39, 0.52, 3.33], "O29": [6.64, 1.1, 11.92], "O30": [5.51, 8.12, 3.34], "O31": [0.7, 2.22, -0.08], "O32": [1.08, 6.11, 1.84], "O33": [-0.35, 8.97, 4.67], "O34": [5.81, 2.56, 5.43], "O35": [0.27, 5.18, 10.81], "O36": [4.89, 10.85, 6.35], "O37": [9.27, 5.97, 3.02], "O38": [9.59, -0.06, 0.45], "O39": [6.35, 5.49, 1.85], "O40": [11.61, 1.63, 8.48], "O41": [9.11, 3.28, -0.02], "O42": [0.09, 5.55, 8.01], "O43": [2.23, 10.83, 8.69], "O44": [5.15, 9.82, 0.6], "O45": [5.81, 1.82, 8.56], "O46": [5.98, 4.23, 10.79], "O47": [6.59, 8.0, 6.32], "O48": [10.36, 3.0, 2.43], "O49": [-0.21, 10.53, -0.76], "O50": [1.36, 8.22, 7.58], "O51": [3.91, 5.42, 4.12], "O52": [2.92, 2.34, 5.83], "O53": [8.22, 9.22, 4.02], "O54": [7.69, 6.01, 8.68], "O55": [8.14, 9.51, 9.65], "O56": [3.49, 0.3, 3.05], "O57": [7.76, 3.11, 3.06], "O58": [9.33, 6.18, -0.13], "O59": [0.42, 6.11, 4.71], "O60": [4.09, 7.62, 8.34], "O61": [9.28, 5.51, 5.91], "O62": [2.62, 3.92, 0.46], "O63": [9.37, 8.07, 6.42], "Y64": [1.16, 10.48, 4.11], "Y65": [1.22, 10.2, 0.86], "Y66": [7.77, 1.39, 4.68], "Y67": [0.34, 4.14, 1.16], "Y68": [1.62, 0.89, 7.28], "Y69": [4.86, 6.48, 6.02], "Y70": [3.28, 9.46, 7.07], "Y71": [6.36, 11.52, 7.91], "Y72": [11.13, 6.74, 6.16], "Y73": [5.57, 5.92, 9.46], "Y74": [9.8, 5.29, 9.64], "Y75": [4.41, 0.82, 4.96], "Y76": [7.59, 4.46, 6.9], "Y77": [8.35, 4.93, 1.28], "Y78": [1.99, 4.41, 4.89], "Y79": [5.32, 0.27, 1.66], "Y80": [4.69, 4.58, 0.61], "Y81": [-2.12, 10.66, 2.46], "Y82": [8.75, 1.7, 1.48], "Y83": [0.02, 1.93, 3.84], "Y84": [0.39, 9.52, 9.13], "Y85": [10.55, 3.02, 7.24], "Y86": [8.13, 7.09, 4.72], "Y87": [9.85, 4.14, 4.25], "Y88": [2.1, 6.53, 0.02], "Y89": [10.53, 0.22, 10.05], "Y90": [3.43, 7.42, 3.22], "Y91": [7.4, 2.61, 10.11], "Y92": [9.57, 10.1, 5.76], "Y93": [6.12, 7.79, 1.3], "Y94": [7.08, 10.56, -0.57], "Y95": [2.21, 6.3, 8.28], "Y96": [4.32, 3.16, 7.29], "Y97": [4.16, 0.7, 9.82], "Y98": [1.54, 3.42, 10.1], "Y99": [4.05, 8.82, 10.4], "Y100": [8.08, 8.0, 8.1], "Y101": [6.09, 9.63, 4.83], "Y102": [5.78, 4.07, 3.63], "Y103": [9.33, 8.27, 11.15], "Y104": [-0.12, 7.55, 2.96], "Sn105": [2.62, 1.95, 1.62]}}, "gap_in_hse06_ev": 5.4, "gap_in_r2scan_ev": 4.39, "levels": [{"charges": "+1/0", "above_valence_edge_in_hse06_ev": 3.8, "below_conduction_edge_in_hse06_ev": 1.61, "above_valence_edge_in_r2scan_ev": 2.97}, {"charges": "0/−1", "above_valence_edge_in_hse06_ev": 2.54, "below_conduction_edge_in_hse06_ev": 2.86, "above_valence_edge_in_r2scan_ev": 1.86}, {"charges": "+1/−1", "above_valence_edge_in_hse06_ev": 3.17, "below_conduction_edge_in_hse06_ev": 2.24, "above_valence_edge_in_r2scan_ev": 2.42}], "vertical_levels": [{"from_charge": "+1", "to_charge": "0", "above_valence_edge_in_hse06_ev": 5.62, "below_conduction_edge_in_hse06_ev": -0.21, "notes_on_hse06": ["Here it lies within the conduction band."]}, {"from_charge": "0", "to_charge": "+1", "above_valence_edge_in_hse06_ev": 1.86, "below_conduction_edge_in_hse06_ev": 3.55}, {"from_charge": "0", "to_charge": "−1", "above_valence_edge_in_hse06_ev": 4.5, "below_conduction_edge_in_hse06_ev": 0.9}, {"from_charge": "−1", "to_charge": "0", "above_valence_edge_in_hse06_ev": 1.16, "below_conduction_edge_in_hse06_ev": 4.25}], "u_by_charge_in_hse06_ev": {"0": -1.26}, "gained_by_the_glass_itself_in_hse06_ev": 0.4, "gained_by_the_glass_itself_in_r2scan_ev": 0.43, "states_in_hse06": [{"charge": "+1", "unpaired_electrons": 0, "lowest_of_the_charges_tried_at_fermi_levels": "below 3.17 eV", "correction_included_in_hse06_ev": 0.0, "bonds_of_the_added_Sn": "O at 1.96, O at 1.99, O at 2.00, O at 2.11, O at 2.17 Å", "other_minima": [{"uncorrected_energy_over_this_in_hse06_ev": 0.16, "unpaired_electrons": 0}, {"uncorrected_energy_over_this_in_hse06_ev": 0.3, "unpaired_electrons": 0}], "unpaired_electrons_tried_in_either_method": [0], "starts": {"HSE06": 4, "r²SCAN": 11}, "largest_force_ev_per_angstrom": 0.018, "relaxed_positions_of_atoms_that_moved_over_0.15_angstrom": {"O2": [3.3, 6.54, 1.46], "O3": [8.84, 2.7, 5.72], "O4": [5.22, 6.97, 11.17], "O6": [0.64, 0.54, 5.42], "O7": [6.69, 5.56, 5.21], "O8": [4.7, 10.34, 9.27], "O10": [-0.85, 8.92, 1.31], "O11": [2.69, 5.55, 10.36], "O12": [2.43, 11.04, 5.83], "O13": [8.52, -0.51, 6.67], "O14": [6.42, 0.3, 3.48], "O15": [3.35, 0.35, 0.44], "O16": [0.1, 3.68, 5.2], "O18": [3.96, 8.34, 5.46], "O19": [1.42, 2.89, 2.49], "O20": [1.57, 8.87, 2.59], "O21": [0.52, -0.03, 2.53], "O22": [4.4, 2.72, 2.94], "O23": [3.08, 5.07, 6.96], "O24": [7.82, 8.77, 0.74], "O25": [8.39, 0.59, 9.71], "O26": [5.7, 4.87, 7.91], "O28": [9.44, -0.02, 4.02], "O29": [6.24, 0.91, 11.95], "O30": [4.63, 9.03, 2.9], "O31": [0.43, 2.23, -0.45], "O32": [0.22, 5.81, 1.72], "O33": [-0.87, 9.3, 4.26], "O34": [5.93, 2.7, 5.7], "O35": [0.03, 5.04, 10.8], "O36": [5.18, 11.15, 6.18], "O37": [9.13, 5.92, 2.93], "O38": [9.1, -0.13, 1.05], "O39": [6.07, 5.65, 1.94], "O40": [11.73, 1.78, 8.17], "O41": [8.88, 3.1, 0.24], "O42": [0.14, 5.67, 7.93], "O43": [2.14, 10.96, 8.71], "O44": [5.17, 9.63, 0.33], "O45": [5.83, 1.68, 8.79], "O46": [6.19, 4.26, 11.02], "O48": [10.06, 2.44, 2.5], "O49": [-0.47, 10.6, -0.86], "O51": [3.97, 5.59, 4.4], "O52": [3.02, 2.47, 5.91], "O53": [7.39, 8.61, 3.45], "O54": [7.99, 6.12, 8.17], "O55": [7.61, 9.26, 9.58], "O56": [3.31, 0.3, 3.07], "O57": [7.62, 3.46, 2.93], "O58": [8.66, 6.1, -0.71], "O59": [1.08, 6.67, 4.64], "O61": [9.52, 5.3, 5.76], "O62": [3.26, 3.2, 0.17], "O63": [9.58, 8.07, 6.25], "Y65": [0.85, 10.31, 0.88], "Y66": [7.75, 0.95, 5.19], "Y67": [-0.28, 3.76, 0.97], "Y68": [1.78, 0.97, 7.3], "Y69": [4.93, 6.52, 6.34], "Y70": [3.35, 9.64, 7.21], "Y71": [6.32, 11.26, 8.15], "Y72": [11.26, 6.64, 6.13], "Y73": [6.42, 5.94, 9.7], "Y74": [9.85, 5.33, 9.36], "Y75": [4.44, 1.12, 4.85], "Y76": [7.59, 4.32, 6.79], "Y77": [8.0, 4.96, 1.11], "Y78": [2.19, 4.44, 5.04], "Y79": [5.12, -0.41, 1.82], "Y80": [4.51, 5.06, 0.35], "Y81": [-2.31, 10.38, 2.59], "Y82": [8.09, 1.58, 1.81], "Y83": [-0.03, 1.78, 3.76], "Y85": [10.63, 3.16, 6.96], "Y87": [9.57, 3.96, 3.98], "Y88": [1.56, 6.61, 0.19], "Y89": [10.6, 0.3, 9.56], "Y90": [3.08, 7.47, 3.49], "Y92": [9.74, 10.22, 5.74], "Y93": [6.03, 7.92, 1.57], "Y94": [7.07, 10.57, -0.42], "Y96": [4.47, 3.16, 7.49], "Y97": [4.15, 0.72, 10.04], "Y99": [3.94, 8.54, 10.39], "Y100": [8.19, 8.19, 7.82], "Y101": [5.76, 9.48, 4.73], "Y102": [5.72, 4.26, 3.73], "Y103": [9.14, 8.21, 10.98], "Y104": [-0.29, 7.53, 2.92], "Sn105": [2.99, 1.98, 1.74]}}, {"charge": "0", "unpaired_electrons": 1, "carriers": "on or beside the defect", "bonds_of_the_added_Sn": "O at 1.99, O at 2.01, O at 2.03, O at 2.30 Å", "atoms_with_most_spin": [{"atom": "Sn105", "spin": 0.4}, {"atom": "O56", "spin": 0.16, "from_the_added_atom_angstrom": 2.3, "bonds": "Y at 2.27, Y at 2.29, Y at 2.29, Sn at 2.30, Y at 3.01 Å"}, {"atom": "O62", "spin": 0.15, "from_the_added_atom_angstrom": 2.0, "bonds": "Sn at 2.03, Y at 2.27, Y at 2.33 Å"}], "other_minima": [{"uncorrected_energy_over_this_in_hse06_ev": 0.1, "unpaired_electrons": 1}, {"uncorrected_energy_over_this_in_hse06_ev": 0.36, "unpaired_electrons": 1}], "unpaired_electrons_tried_in_either_method": [1], "starts": {"HSE06": 5, "r²SCAN": 17}, "largest_force_ev_per_angstrom": 0.043, "relaxed_positions_of_atoms_that_moved_over_0.15_angstrom": {"O2": [3.16, 6.42, 1.48], "O3": [8.81, 2.72, 5.74], "O4": [5.11, 7.0, 11.17], "O5": [1.73, 8.08, 10.38], "O6": [0.63, 0.56, 5.45], "O7": [6.65, 5.6, 5.24], "O8": [4.75, 10.36, 9.23], "O10": [-0.8, 9.04, 1.34], "O11": [2.67, 5.34, 10.36], "O12": [2.45, 11.08, 5.83], "O13": [8.56, -0.43, 6.7], "O14": [6.43, 0.38, 3.41], "O15": [3.56, -0.59, 0.04], "O16": [0.06, 3.73, 5.26], "O18": [3.95, 8.37, 5.43], "O19": [1.36, 3.18, 2.71], "O20": [1.57, 8.92, 2.61], "O21": [0.51, 0.08, 2.62], "O22": [4.19, 2.85, 3.19], "O23": [3.03, 5.12, 6.98], "O24": [7.92, 8.79, 0.76], "O25": [8.39, 0.64, 9.71], "O26": [5.66, 4.9, 7.94], "O28": [9.43, -0.01, 4.06], "O29": [6.21, 0.92, 11.91], "O30": [4.65, 8.98, 2.85], "O31": [0.42, 2.16, -0.37], "O32": [-0.01, 5.85, 1.59], "O33": [-0.88, 9.32, 4.26], "O34": [5.9, 2.76, 5.73], "O35": [-0.02, 4.93, 10.76], "O36": [5.24, 11.19, 6.13], "O37": [9.1, 5.97, 2.96], "O38": [9.1, -0.07, 1.08], "O39": [6.05, 5.67, 1.94], "O40": [11.7, 1.76, 8.2], "O41": [8.83, 3.11, 0.26], "O42": [0.09, 5.72, 7.94], "O44": [5.37, 9.58, 0.35], "O45": [5.83, 1.72, 8.77], "O46": [6.18, 4.3, 11.02], "O47": [6.65, 8.14, 6.24], "O48": [9.99, 2.45, 2.54], "O49": [-0.37, 10.6, -0.86], "O50": [1.4, 8.35, 7.42], "O51": [3.96, 5.64, 4.43], "O52": [2.98, 2.47, 5.96], "O53": [7.41, 8.65, 3.46], "O54": [7.95, 6.15, 8.19], "O55": [7.74, 9.32, 9.61], "O56": [3.36, 0.21, 3.05], "O57": [7.57, 3.49, 2.94], "O58": [8.64, 6.14, -0.69], "O59": [1.04, 6.65, 4.55], "O61": [9.46, 5.32, 5.77], "O62": [3.35, 3.11, 0.19], "O63": [9.58, 8.07, 6.26], "Y65": [0.88, 10.51, 0.95], "Y66": [7.74, 0.97, 5.18], "Y67": [-0.39, 3.74, 0.97], "Y68": [1.78, 0.96, 7.31], "Y69": [4.87, 6.54, 6.37], "Y70": [3.34, 9.63, 7.2], "Y71": [6.32, 11.34, 8.13], "Y72": [11.27, 6.63, 6.09], "Y73": [6.37, 6.0, 9.72], "Y74": [9.81, 5.35, 9.36], "Y75": [4.44, 1.16, 4.83], "Y76": [7.54, 4.33, 6.81], "Y77": [7.99, 4.98, 1.12], "Y78": [2.19, 4.41, 4.98], "Y79": [5.07, -0.49, 1.73], "Y80": [4.48, 5.06, 0.34], "Y81": [-2.28, 10.42, 2.62], "Y82": [7.99, 1.59, 1.84], "Y85": [10.61, 3.18, 7.01], "Y87": [9.53, 4.0, 4.0], "Y88": [1.51, 6.48, 0.12], "Y89": [10.6, 0.26, 9.56], "Y90": [3.07, 7.47, 3.46], "Y92": [9.74, 10.23, 5.77], "Y93": [6.13, 7.93, 1.57], "Y94": [7.14, 10.6, -0.42], "Y95": [2.21, 6.46, 8.51], "Y96": [4.4, 3.21, 7.52], "Y97": [4.15, 0.65, 10.04], "Y99": [3.9, 8.7, 10.45], "Y100": [8.2, 8.21, 7.84], "Y101": [5.74, 9.49, 4.71], "Y102": [5.69, 4.32, 3.76], "Y103": [9.21, 8.23, 11.0], "Y104": [-0.3, 7.57, 2.88], "Sn105": [2.84, 2.13, 1.89]}}, {"charge": "−1", "unpaired_electrons": 0, "carriers": "on or beside the defect", "lowest_of_the_charges_tried_at_fermi_levels": "above 3.17 eV", "correction_included_in_hse06_ev": 0.11, "bonds_of_the_added_Sn": "O at 2.02, O at 2.03, O at 2.11, Y at 3.56 Å", "other_minima": [{"uncorrected_energy_over_this_in_hse06_ev": 0.24, "unpaired_electrons": 0}, {"uncorrected_energy_over_this_in_hse06_ev": 0.34, "unpaired_electrons": 0}], "unpaired_electrons_tried_in_either_method": [0, 2], "starts": {"HSE06": 3, "r²SCAN": 33}, "largest_force_ev_per_angstrom": 0.021, "relaxed_positions_of_atoms_that_moved_over_0.15_angstrom": {"O1": [-1.3, 8.16, 9.24], "O2": [3.53, 6.76, 1.39], "O4": [5.28, 7.14, 11.22], "O5": [1.82, 7.96, 10.29], "O6": [0.48, 0.57, 5.45], "O8": [4.95, 10.35, 9.36], "O10": [-0.75, 9.17, 1.35], "O11": [3.22, 5.25, 10.12], "O13": [8.27, -0.45, 6.23], "O15": [3.65, -0.79, -0.01], "O16": [0.02, 3.74, 5.28], "O18": [3.97, 8.28, 5.42], "O19": [1.9, 3.03, 3.2], "O20": [1.61, 8.94, 2.64], "O21": [0.54, 0.13, 2.59], "O22": [4.65, 3.34, 2.04], "O23": [3.04, 5.06, 6.93], "O24": [7.96, 8.82, 0.7], "O26": [5.63, 4.79, 7.66], "O27": [3.05, 2.13, 8.99], "O28": [9.36, 0.32, 3.62], "O29": [6.55, 1.1, 11.77], "O30": [4.71, 8.99, 2.94], "O31": [0.43, 2.22, -0.45], "O32": [0.32, 5.99, 1.53], "O33": [-0.95, 9.34, 4.22], "O35": [0.17, 5.06, 10.53], "O37": [9.21, 5.88, 2.92], "O38": [9.39, -0.09, 0.7], "O39": [6.31, 5.71, 2.0], "O40": [11.71, 1.71, 8.2], "O41": [9.02, 3.22, 0.14], "O42": [0.14, 5.71, 7.85], "O44": [5.44, 9.71, 0.45], "O45": [5.83, 1.72, 8.69], "O46": [6.26, 4.41, 10.98], "O47": [6.69, 8.01, 6.2], "O48": [10.34, 2.69, 2.39], "O50": [1.43, 8.28, 7.42], "O51": [3.98, 5.53, 4.32], "O52": [2.94, 2.32, 6.0], "O53": [7.5, 8.76, 3.47], "O54": [7.73, 6.15, 8.5], "O55": [7.97, 9.51, 9.5], "O56": [3.35, 0.13, 3.18], "O57": [7.71, 3.05, 3.2], "O58": [9.22, 6.21, -0.43], "O59": [1.03, 6.65, 4.53], "O60": [4.23, 7.53, 8.37], "O61": [9.44, 5.39, 5.79], "O62": [2.36, 4.09, 0.53], "O63": [9.53, 8.09, 6.24], "Y65": [0.96, 10.58, 0.96], "Y66": [7.68, 1.26, 4.83], "Y67": [-0.14, 3.95, 0.8], "Y69": [4.9, 6.44, 6.2], "Y70": [3.36, 9.51, 7.18], "Y71": [6.34, 11.39, 8.0], "Y72": [11.27, 6.64, 6.07], "Y73": [5.73, 5.97, 9.49], "Y74": [9.84, 5.41, 9.41], "Y77": [8.15, 5.08, 0.97], "Y78": [2.13, 4.44, 4.98], "Y79": [5.0, -0.54, 1.9], "Y80": [4.66, 5.03, 0.56], "Y81": [-2.23, 10.51, 2.52], "Y82": [8.49, 1.61, 1.63], "Y85": [10.62, 3.17, 7.07], "Y87": [9.6, 3.98, 4.04], "Y88": [1.85, 6.33, 0.1], "Y89": [10.58, 0.22, 9.62], "Y90": [3.12, 7.5, 3.44], "Y93": [6.16, 7.98, 1.59], "Y95": [2.26, 6.41, 8.48], "Y96": [4.36, 3.1, 7.45], "Y97": [4.19, 0.54, 10.0], "Y99": [3.92, 8.75, 10.6], "Y100": [8.18, 8.11, 7.89], "Y101": [5.83, 9.54, 4.79], "Y103": [9.31, 8.32, 10.99], "Y104": [-0.26, 7.6, 2.79], "Sn105": [2.93, 2.36, 1.6]}}], "notes_on_the_results": {"caution": ["This cell began to crystallise in the search, at one charge or more, by the strength of its Bragg reflections. So its levels and bonds needn't be an amorphous film's, and its searched states are given no formation energy."]}}